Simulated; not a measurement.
{"formula": "Mo(PO4)2", "space_group": "P-3m1", "property": "effective masses", "method": {"name": "r²SCAN+rVV10 without spin–orbit coupling or phonons, as the bare bands' conductivity masses, averaged over each edge's carriers at 300 K", "program": "The DFT code and BoltzTraP2 26.3.1", "known_error": "We have no test on bands as narrow as its holes', whose masses depend strongly on the functional, and whose real carriers often hop as small polarons, while in our tests the electrons' masses of 12 semiconductors were 8% off HSE06's."}, "notes": ["A carrier's mass is the harmonic mean over directions.", "The distance to the next band is the least at one k-point, among the states within 0.1 eV of the edge.", "Coordinates of k are in the reciprocal axes of the conventional cell.", "The remaining notes are on the crystal's structure and ground state.", "The gap in r²SCAN+rVV10 is typically 20 to 30% too narrow, by our tests."], "structure": {"cell": {"a": 5.134, "c": 5.647}, "sites": [["Mo", "1a", 0, 0, 0], ["P", "2d", "1/3", "2/3", 0.3072], ["O", "2d", "1/3", "2/3", 0.566], ["O", "6i", 0.1736, 0.8264, 0.1912]], "relaxed_in": "r²SCAN+rVV10", "starting_structure": "a calculated one from the Alexandria database"}, "values": {"electron_mass_mₑ": 0.76, "electron_masses_by_direction_mₑ": {"in the ab plane": 0.53, "along c": 4.8}, "electron_density_of_states_mass_mₑ": 0.97, "effective_density_of_conduction_states_at_300_K_per_cm3": 2.4e+19, "conduction_bottom_at": "Γ", "distance_to_the_next_conduction_band_eV": 0.3, "hole_mass_mₑ": 8.8, "hole_masses_by_direction_mₑ": {"in the ab plane": 9.1, "along c": 8.1}, "hole_density_of_states_mass_mₑ": 23, "effective_density_of_valence_states_at_300_K_per_cm3": 2.7e+21, "valence_top_at": "near k = (0, 0.07, 0.13)", "distance_to_the_next_valence_band_eV": 0.0}, "ground_state": {"method": "r²SCAN+rVV10", "program": "dft", "energy_above_hull_meV_per_atom": 85, "magnetic_order": "none"}, "notes_on_the_results": {"notes": ["The remaining notes are on the crystal's structure and ground state.", "The crystal lies 85 meV per atom above another structure of this formula, one from the Materials Project in space group P2_12_12."]}, "run_times": {"this_property": ["r²SCAN+rVV10 single point with band energies, 2 runs (11 atoms, 100 k-points): 8 s (bands at 1 k-point) and 13 s (bands at 62 k-points) on 4 vCPUs (Intel Xeon).", "r²SCAN+rVV10 single point with band energies, 4 runs (11 atoms, 100 k-points): from 5 s (bands at 255 k-points) to 8 s (bands at 320 k-points) on 16 vCPUs, summing to 27 s.", "BoltzTraP2, band interpolation and Boltzmann transport (11 atoms, 7 bands, 563 irreducible k-points): 10 s on 4 vCPUs (AMD EPYC).", "Together these used 9.3 vCPU-minutes."]}}